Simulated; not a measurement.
{"formula": "Al10Si2O19", "space_group": "Pm", "property": "band gap", "method": {"name": "HSE06, without phonons or spin–orbit coupling, but for the values that name the coupling", "program": "dft"}, "notes": ["Coordinates of k are in the reciprocal axes of the conventional cell."], "caution": "The crystal's structure or ground state is in some doubt; see the notes after the results.", "structure": {"cell": {"a": 7.392, "b": 2.907, "c": 16.04, "beta": 90.09}, "sites": [["Al", "1a", 0, 0, 0], ["Al", "1a", 0.0256, 0, 0.2399], ["Al", "1a", 0.0871, 0, 0.5488], ["Al", "1a", 0.5062, 0, 0.5267], ["Al", "1a", 0.5989, 0, 0.9764], ["Al", "1a", 0.897, 0, 0.8201], ["Al", "1b", 0.2395, 0.5, 0.3914], ["Al", "1b", 0.2623, 0.5, 0.8842], ["Al", "1b", 0.7388, 0.5, 0.1352], ["Al", "1b", 0.7685, 0.5, 0.6535], ["Si", "1a", 0.3919, 0, 0.6997], ["Si", "1a", 0.4129, 0, 0.2333], ["O", "1a", 0.1238, 0, 0.3416], ["O", "1a", 0.1278, 0, 0.8415], ["O", "1a", 0.229, 0, 0.1821], ["O", "1a", 0.3072, 0, 0.6049], ["O", "1a", 0.3785, 0, 0.4377], ["O", "1a", 0.4217, 0, 0.9029], ["O", "1a", 0.5979, 0, 0.1801], ["O", "1a", 0.6063, 0, 0.6854], ["O", "1a", 0.8134, 0, 0.9234], ["O", "1a", 0.8714, 0, 0.0901], ["O", "1a", 0.912, 0, 0.6215], ["O", "1b", 0.0923, 0.5, 0.4908], ["O", "1b", 0.1272, 0.5, 0.9827], ["O", "1b", 0.3403, 0.5, 0.7435], ["O", "1b", 0.4198, 0.5, 0.2897], ["O", "1b", 0.5917, 0.5, 0.0359], ["O", "1b", 0.6265, 0.5, 0.5494], ["O", "1b", 0.8432, 0.5, 0.765], ["O", "1b", 0.8971, 0.5, 0.2271]], "relaxed_in": "r²SCAN", "starting_structure": "a calculated one from the Materials Project"}, "values": {"band_gap_eV": 5.54, "gap_type": "direct", "valence_top_at": "Γ", "conduction_bottom_at": "Γ", "least_direct_gap_eV": 5.54, "band_gap_with_spin_orbit_eV": 5.54}, "ground_state": {"method": "r²SCAN", "program": "dft", "energy_above_hull_meV_per_atom": 88, "band_gap_eV": 4.44, "magnetic_order": "none"}, "notes_on_the_results": {"notes": ["The valence bands are as high at the zone-boundary point k = (0.5, 0, −0.5), to within 0.01 eV.", "Spin–orbit coupling doesn't change the gap in r²SCAN on this structure, and so is taken not to change HSE06's.", "The remaining notes are on the crystal's structure and ground state.", "Another structure of this formula, one from the Materials Project in space group Pm too but with its atoms arranged differently, lies 13 meV per atom below the crystal."], "on_the_method": {"known_error": "In our tests on crystals other than halides to which it gave 4 to 6 eV, HSE06 missed 14 measured band gaps by 0.4 eV on average, nearly always too narrow, and 28 edges of absorption by as much, either way."}}, "run_times": {"this_property": ["HSE06 single point with band energies (31 atoms, 24 k-points, bands at 5 k-points): 41 s on 16 vCPUs (AMD EPYC).", "r²SCAN+SOC single point with band energies (31 atoms, 30 k-points, with a search for the band edges over many further k-points): 2.3 min on 16 vCPUs (AMD EPYC).", "Together these used 47 vCPU-minutes.", "Of these, the runs added for a study of the band edges with spin–orbit coupling (methods run: r²SCAN+SOC) used 36 vCPU-minutes.", "A calculation may also rest on runs that weren't added for it."]}}